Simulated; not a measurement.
{"formula": "Mn3AsN", "space_group": "I4/mcm", "property": "magnetic ground state among collinear orders", "method": {"name": "r²SCAN", "program": "dft", "known_error": "On metals of V to Ni other than oxides and halides in our tests, it told rightly whether a magnet has a net moment or is an antiferromagnet in 82 of 96, made strong magnets' net moments 14% too large on average, and gave moments to 13 of 22 that have no magnetic order. Its competing phases and elements may have used any of our builds. Put on one zero, their energies agreed within 0.13 meV per atom in nine of ten, but about one magnetic run in fifty ended in another state."}, "notes": ["The moments are spins alone, and a site's is that within a sphere whose radius is about 0.4 of its atom's shortest bond.", "A label such as Mn1 counts that element's sites, in the structure's order.", "Plain r²SCAN's moments in the antiferromagnetic metals that we tested were about right where the measured ones are large, but 1 to 2 μB too high where those are about 2 μB or less. Plain r²SCAN also gives moments, small or large, to many metals that have no magnetic order.", "r²SCAN's large moments on Mn made several metals' volumes over 5% too large in our tests."], "caution": "Some of these results are doubtful; see the notes after them.", "values": {"magnetic_order": "antiferromagnetic", "kind_of_order_is_decided_in_this_method": true, "net_moment_μB_per_formula_unit": 0.0, "site_moments_μB": {"Mn1": [3.58, -3.58], "Mn2": [3.63, -3.63, 3.41, -3.41]}, "list_of_orders": [{"order": "the ground state's order (spins opposed in 3/4 of the Mn1–Mn2 pairs at 2.95 Å, half of the Mn1–Mn1 pairs at 4.06 Å, none at 4.16 Å and none of the Mn2–Mn2 pairs at 4.17 Å)", "energy_meV_per_magnetic_atom": -404}, {"order": "spins opposed in half of the Mn1–Mn2 pairs at 2.95 Å, half of the Mn1–Mn1 pairs at 4.06 Å, half at 4.16 Å and half of the Mn2–Mn2 pairs at 4.17 Å", "energy_meV_per_magnetic_atom": -380}, {"order": "spins opposed in half of the Mn1–Mn2 pairs at 2.95 Å, all of the Mn1–Mn1 pairs at 4.06 Å, all at 4.16 Å and none of the Mn2–Mn2 pairs at 4.17 Å", "energy_meV_per_magnetic_atom": -375}, {"order": "spins opposed in half of the Mn1–Mn2 pairs at 2.95 Å, all of the Mn1–Mn1 pairs at 4.06 Å, all at 4.16 Å and all of the Mn2–Mn2 pairs at 4.17 Å", "energy_meV_per_magnetic_atom": -350}, {"order": "parallel spins", "energy_meV_per_magnetic_atom": 0}]}, "structure": {"cell": {"a": 5.739, "c": 8.324}, "sites": [["Mn", "4a", 0, 0, 0.25], ["Mn", "8h", 0.191, 0.691, 0], ["As", "4b", 0, 0.5, 0.25], ["N", "4c", 0, 0, 0]], "relaxed_in": "r²SCAN", "starting_structure": "a calculated one from the Alexandria database"}, "ground_state": {"method": "r²SCAN", "program": "dft", "energy_above_hull_meV_per_atom": 29}, "notes_on_the_results": {"notes": ["By their coarse meshes of k-points, the list's energies can be several meV off.", "Spins are opposed in 3/4 of the Mn1–Mn2 pairs at 2.95 Å and in half of the Mn2–Mn2 pairs at 2.95 Å. The pairs that N bridges at over 140° are Mn–N–Mn at 4.17 Å (180°), all parallel.", "This is the lowest state found from 38 collinear starts. The list's distances and energies, per Mn, are from rougher runs with fewer k-points, on one structure close to the final one. With the two compared states relaxed and with the full k-points, this state lies 315 meV per Mn below parallel spins. The list leaves out further states, from −349 up.", "In its magnetic order, a distortion strains the crystal by up to 1.4% and shifts atoms by up to 0.06 Å, which is averaged out in the structure that is given. Before that averaging, half of Mn2 has 2 N at 2.11 and 2.12 Å and half has 2 N at 2.00 and 2.11 Å; Mn1 has 2 N at 2.02 and 2.14 Å.", "The ground state's bands, in r²SCAN, touch or overlap only slightly, and that functional can close a real gap."]}}